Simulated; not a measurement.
{"formula": "RaGa2Te4", "space_group": "I422", "property": "band gap", "method": {"name": "HSE06, without phonons or spin–orbit coupling, but for the values that name the coupling", "program": "dft", "known_error": "In our tests on 150 semiconductors to which it gave 1 to 4 eV, HSE06 missed the measured gap by 0.3 eV on average, and was up to about 1 eV too narrow in ionic ones."}, "notes": ["The change that spin–orbit coupling makes to the gap is from HSE06 made self-consistent with it.", "In our tests on 16 gaps under 4 eV, HSE06 with the coupling was 0.2 eV narrower than measured on average, and it can be 1 eV narrower in an ionic crystal.", "Coordinates of k are in the reciprocal axes of the conventional cell.", "The remaining notes are on the crystal's structure and ground state.", "Nearly all the compounds of Ra from which the hull is built are copies of like elements' compounds, so a missing competing phase is likelier than usual."], "caution": "The crystal's structure or ground state is in some doubt; see the notes after the results.", "structure": {"cell": {"a": 8.681, "c": 6.738}, "sites": [["Ra", "2a", 0, 0, 0], ["Ga", "4c", 0, 0.5, 0], ["Te", "8j", 0.1655, 0.6655, 0.25]], "relaxed_in": "r²SCAN+rVV10", "starting_structure": "a calculated one, made by putting other elements into a structure from the Materials Project or the Crystallography Open Database, with its cell estimated from like compounds, by learned potentials and a fit to DFT's volumes"}, "values": {"band_gap_eV": 1.27, "gap_type": "indirect", "valence_top_at": "Γ", "conduction_bottom_at": "zone-boundary point k = (1, 0, 0)", "least_direct_gap_eV": 1.64, "least_direct_gap_at": "zone-boundary point k = (1, 0, 0)", "band_gap_with_spin_orbit_eV": 1.01, "least_direct_gap_with_spin_orbit_eV": 1.61}, "ground_state": {"method": "r²SCAN+rVV10", "program": "dft", "energy_above_hull_meV_per_atom": 6, "band_gap_eV": 0.88, "band_gap_with_spin_orbit_eV": 0.61, "magnetic_order": "none"}, "notes_on_the_results": {"notes": ["The remaining notes are on the crystal's structure and ground state.", "The crystal lies 6 meV per atom above another structure of this formula, one built by analogy with a form of BaAl₂Te₄, in space group P4/nbm."]}, "run_times": {"this_property": ["HSE06 single point with band energies, 2 runs (7 atoms, bands at 1 k-point): 9 s (3×3×3 k-mesh) and 20 s (4×4×4 k-mesh) on 16 vCPUs (AMD EPYC).", "HSE06+SOC single point with band energies (7 atoms, 3×3×3 k-mesh, bands at 1 k-point): 1.9 min on 32 vCPUs (AMD EPYC).", "Together these used 70 vCPU-minutes."]}}